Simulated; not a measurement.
{"formula": "La6ZnIn", "space_group": "I4/mmm", "property": "magnetic ground state among collinear orders", "method": {"name": "r²SCAN", "program": "dft", "known_error": "On metals with no moment on V to Ni or in an f shell in our tests, it told rightly whether a magnet has a net moment or is an antiferromagnet in 4 of 7, gave moments to 7 of 18 that have no magnetic order, and made weak magnets' moments several times too large. Its competing phases and elements may have used any of our builds. Put on one zero, their energies agreed within 0.13 meV per atom in nine of ten, but about one magnetic run in fifty ended in another state."}, "notes": ["The moments are spins alone, and a site's is that within a sphere whose radius is about 0.4 of its atom's shortest bond.", "A label such as La2 counts that element's sites, in the structure's order.", "r²SCAN can give a metal moments that are too large, or that the real one lacks, and can choose the wrong order."], "caution": "Some of these results are doubtful; see the notes after them.", "values": {"magnetic_order": "antiferromagnetic", "kind_of_order_is_decided_in_this_method": true, "net_moment_μB_per_formula_unit": 0.0, "site_moments_μB": {"La2": [0.31, -0.31], "Zn": [0.09, -0.09], "In": [0.06, -0.06]}, "list_of_orders": [{"order": "the ground state's order (spins opposed in none of the La2–La2 pairs at 3.74 Å and all at 4.99 Å)", "energy_meV_per_magnetic_atom": -56}, {"order": "spins opposed in all of the La2–La2 pairs at 3.74 Å and all at 4.99 Å", "energy_meV_per_magnetic_atom": -39}, {"order": "parallel spins (0.1 μB on La)", "energy_meV_per_magnetic_atom": 0}, {"order": "no moments", "energy_meV_per_magnetic_atom": 2.7}]}, "structure": {"cell": {"a": 5.566, "c": 17.611}, "sites": [["La", "4e", 0, 0, 0.2518], ["La", "8g", 0, 0.5, 0.1042], ["Zn", "2a", 0, 0, 0], ["In", "2b", 0, 0, 0.5]], "relaxed_in": "r²SCAN", "starting_structure": "a calculated one from the Alexandria database"}, "ground_state": {"method": "r²SCAN", "program": "dft", "energy_above_hull_meV_per_atom": 28}, "notes_on_the_results": {"notes": ["By their coarse meshes of k-points, the list's energies can be several meV off.", "Spins are parallel out to 3.94 Å, and opposed in all of the La2–La2 pairs at 5.14 Å and in none at 5.38 Å. The spins form (001) layers 3.7 to 5.1 Å apart, two up and two down.", "This is the lowest state found from eight collinear starts. The list's distances and energies, per magnetic atom, are from rougher runs with fewer k-points, on the structure relaxed from parallel spins. With the two compared states relaxed and with the full k-points, this state lies 75 meV per magnetic atom below the state without moments. The atoms that count as magnetic here are 2/3 of the La."]}}